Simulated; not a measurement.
{"formula": "SrMg3Zn2", "space_group": "C2/m", "property": "optical response and colour of a metal", "method": {"name": "r²SCAN", "program": "dft", "known_error": "In our tests on 21 metals, its reflectance near 633 nm missed the measured one by 4 percentage points in the median, but by 19 to 28 in copper, TiN and AuAl₂, and in an earlier test by 38 in VN."}, "notes": ["The spectrum is that of independent particles, without local fields or spin–orbit coupling. The free electrons' damping isn't calculated, but taken as 0.1 eV. The transitions between bands are smeared by 0.1 eV, and their lifetimes, which would smooth peaks and dips, are left out.", "A reflectance is a flat surface's at normal incidence, and the colour is that of its mirror reflection in daylight. They and ε are means over polarisations. The film is free-standing and has that mean ε, and the sunlight is AM1.5G. The sphere is far smaller than the wavelength, and a value for a range is a mean over photon energy.", "The lowest plasmon is taken as the first energy at which ε₁ rises through zero with an ε₂ under 2, or under 5 if that zero is sharp. The strongest peak of energy loss can lie far higher. Over 8 eV ε₁ often grazes zero, so the plasmon can be many eV wide, and another zero could have counted. Its energy hasn't been tested against measurement."], "caution": "The crystal's structure or ground state is in some doubt; see the notes after the results.", "structure": {"cell": {"a": 16.797, "b": 4.551, "c": 8.437, "beta": 116}, "sites": [["Sr", "4i", 0.1512, 0, 0.0695], ["Mg", "4i", 0.0385, 0, 0.3621], ["Mg", "4i", 0.3178, 0, 0.5552], ["Mg", "4i", 0.4054, 0, 0.3174], ["Zn", "4i", 0.1901, 0, 0.6813], ["Zn", "4i", 0.4836, 0, 0.8442]], "relaxed_in": "r²SCAN", "starting_structure": "a calculated one from the Alexandria database"}, "values": {"unscreened_plasma_energy_of_free_electrons_eV": 4.84, "least_unscreened_plasma_energy_over_polarisations_eV": 3.96, "polarisation_of_plasmon_and_onset": "in the direction in which the crystal conducts best", "lowest_plasmon_eV": 10.62, "interband_onset_eV": null, "reflectance_percent": {"450 nm": 70, "550 nm": 70, "633 nm": 72, "650 nm": 72}, "permittivity_at_633_nm": {"ε1": -14, "ε2": 15}, "interband_ε2": {"0.5 eV": 107, "0.75 eV": 53, "1 eV": 33, "1.25 eV": 24, "1.5 eV": 19, "2 eV": 14, "3 eV": 6.5, "5 eV": 1.9}, "plasmonic_quality_−ε1/ε2_at_633_nm": 0.96, "colour_CIELAB": {"L*": 87, "a*": 1, "b*": 1, "C*": 1}, "sunlight_absorbed_by_an_opaque_piece_percent": 25, "daylight_through_a_10_nm_film_percent": 29, "width_of_hyperbolic_range_eV": 0.0, "absorption_of_a_small_sphere_in_water_um2_per_um3": {"400 to 700 nm": 18, "700 to 1350 nm": 3.7}, "mean_interband_ε2_from_800_to_2500_nm": 41}, "ground_state": {"method": "r²SCAN", "program": "dft", "energy_above_hull_meV_per_atom": 19, "magnetic_order": "none"}, "notes_on_the_results": {"notes": ["The free electrons' plasma energy is 4.84 eV (5.5 along b, 5.0 at 14° from a and 4.0 at 40° from c). The plasmon is given for light polarised in the direction in which the crystal conducts best. With the transitions between bands, the lowest plasmon lies at 10.62 eV, where that polarisation's ε₁ rises through zero and ε₂, with the free electrons' part, is 0.33.", "For light polarised in the direction in which the crystal conducts best, the ε₂ of the transitions between bands is already over 1 at 0.3 eV, the lowest energy that is looked at, so no onset is given. A clear window, in which it stays under 1 just above the plasmon, is looked for only where the plasmon lies under 5 eV.", "The absorption of a small sphere of it in water has no strong, clear peak between 0.5 and 5 eV, but rises to 261 μm² per μm³ by 5 eV. The sphere's plasmon needs ε₁ near −3.5 and a small ε₂.", "The remaining notes are on the crystal's structure and ground state.", "Another structure of this formula, one from Alexandria in space group P6/mmm, lies 19 meV per atom below the crystal."]}, "run_times": {"this_property": ["r²SCAN single point with independent-particle optics (12 atoms, 200 k-points, 100-point k-mesh for the optics, 158 bands, k·p interpolation between the k-points): 50 s on 16 vCPUs (AMD EPYC)."]}}